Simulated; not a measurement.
{"formula": "LaPuCl6", "space_group": "P-6", "property": "magnetic ordering temperature, exchange couplings and magnons", "method": {"name": "r²SCAN+U (U = 1 eV on Pu) fit to collinear orders' energies, with a classical Monte Carlo", "program": "The DFT code and UppASD 6.0.2", "known_error": "Our tests had too few crystals with such spins to give its error."}, "notes": ["These values belong to the calculated collinear order, which may well not be the real one, and another order would have others.", "The couplings are from the energies of collinear orders, with the relaxed crystal held. 14 runs were made, in cells of up to 32 atoms. The k-meshes have 12 to 27 points. The order's distortion, which is averaged out of the structure, is left out of these runs too. It lowers the calculated order, so the model can understate that order's stability and its ordering temperature.", "The Curie–Weiss temperature is much rougher than an ordering temperature, and can have the wrong sign where couplings compete.", "With the same couplings, quantum spins S would have mean-field and Curie–Weiss temperatures (S + 1)/S times as large as these classical ones.", "With a U the couplings and magnons may still be too strong. Classical spins order too low, which can hide that in the temperature.", "The remaining notes are on the crystal's structure and ground state.", "With spin–orbit coupling a gap in r²SCAN+U is usually too narrow, so it needn't be nearer the real one than the gap without.", "r²SCAN+U can choose the wrong magnetic order, or give one to a crystal that really has none."], "caution": "The crystal's structure or ground state is in some doubt; see the notes after the results.", "structure": {"cell": {"a": 7.486, "c": 4.337}, "sites": [["La", "1a", 0, 0, 0], ["Pu", "1d", "1/3", "2/3", 0.5], ["Cl", "3j", 0.0587, 0.4231, 0], ["Cl", "3k", 0.2795, 0.2517, 0.5]], "relaxed_in": "r²SCAN+U (U = 1 eV on Pu)", "starting_structure": "a calculated one from the Open Quantum Materials Database"}, "values": {"curie_temperature_K": null}, "ground_state": {"method": "r²SCAN+U", "program": "dft", "energy_above_hull_meV_per_atom": 2, "magnetic_order": "ferromagnetic", "kind_of_order_is_decided_in_this_method": false}, "notes_on_the_results": {"notes": ["Because of the f moments of Pu, none of the figures below is given as a value.", "They are fitted to E = −Σ J e·e over pairs of unit vectors, so a positive J favours parallel spins. There are 4 couplings, out to 8.7 Å, which take in those of longer bonds. Of the couplings, 2 are too small to tell from none, and taken as none. The fit misses the energies by 0.00 meV per spin, where those energies span 1.0 meV per spin. The spins are Pu 5.0 μB, by the orders' net moments. Spin–orbit coupling is left out, and the functional describes the f moments of Pu badly, so what follows may be far from the truth.", "The chief couplings in meV, each with the first atom's number of such neighbours: Pu–Pu +0.48 (2 at 4.34 Å), 0.00 (12 at 8.65 Å).", "All of one atom's couplings add up to: Pu +1.01 meV.", "In the model this order is stable against every small turn, so no spiral, canting or other order lies lower.", "In a classical Monte Carlo (UppASD) it orders at 1.1 K, against 3.9 K in mean field. The Curie–Weiss temperature is +3.9 K for these classical spins.", "Magnons, by UppASD's linear spin-wave theory without anisotropy: their band is 0.81 meV wide, and the stiffness D of ħω = Dq² is 0.57 meV Å², the geometric mean of three principal values that run from 0.22 to 3.8. That is an exchange stiffness A of 0.01 pJ/m.", "The remaining notes are on the crystal's structure and ground state.", "The ground state's moments on plutonium are the spins alone, without the orbital moments that spin–orbit coupling brings. The real moments on plutonium, and their order, may be quite different, or they may vanish.", "The magnetic order is undecided, since the lowest states are too close to rank with confidence.", "An order of the f orbitals strains the crystal by up to 0.3% and shifts atoms by up to 0.02 Å, which is averaged out in the structure that is given."]}, "run_times": {"this_property": ["r²SCAN+U single point, 6 runs (16 atoms, spin-polarised): from 52 s (24 k-points) to 2.9 min (3×3×3 k-mesh) on 4 vCPUs (Intel Xeon), summing to 13 min.", "r²SCAN+U single point, 8 runs (32 atoms, spin-polarised): from 40 s (15 k-points) to 2.4 min (12 k-points) on 16 vCPUs, summing to 12 min.", "UppASD, classical Heisenberg Monte Carlo temperature scan with the model's ground state and spin waves (1 spin and 7 couplings per cell, supercells of some thousands of spins): 21 s on 16 vCPUs (AMD EPYC).", "Together these used 4.1 vCPU-hours."]}}